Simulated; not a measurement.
{"formula": "ZrCoSb", "space_group": "F-43m", "property": "phonon spectrum", "method": {"name": "harmonic phonons by finite displacements in r²SCAN", "program": "The DFT code for the forces and phonopy 4.13 for the interpolation, with our own scripts for the force constants and sums", "known_error": "In our tests of r²SCAN on insulators without moments, the highest optical frequency at Γ, without any longitudinal shift, was typically 1.3% from the measured one (91 crystals) and the entropy at 298 K 1.2% (62), with nine in ten within about 6 and 4%, but one soft polar mode was 30% too low."}, "notes": ["The force constants are from frozen waves at 8 distinct wavevectors, on a superlattice that is at least 17 Å across.", "The LO–TO splitting is from Born charges and ε∞ found by perturbation theory with r²SCAN.", "The optical frequencies at Γ are without the shift of the longitudinal modes.", "The sums over the modes are given whether or not the crystal survives to each temperature, and leave out anharmonicity and thermal expansion.", "An instability between the calculated wavevectors could be missed, as could a weak one to a uniform strain.", "The Debye temperature is that of a Debye spectrum with the same mean frequency, and can lie far from the usual one, which rests on the sound waves.", "The dispersion's lines are in the reciprocal axes of the conventional cell, and run from Γ up to the wave that doubles the primitive cell. A point with * is interpolated, which is least sure for the lowest branches, and can make a real mode imaginary. At ζ = 0 the longitudinal modes have their shift for that direction.", "The values leave out spin–orbit coupling.", "The remaining notes are on the crystal's structure and ground state.", "The gap in r²SCAN is typically 20 to 30% too narrow, by our tests."], "structure": {"cell": {"a": 6.065}, "sites": [["Zr", "4a", 0, 0, 0], ["Co", "4c", 0.25, 0.25, 0.25], ["Sb", "4b", 0.5, 0.5, 0.5]], "relaxed_in": "r²SCAN", "starting_structure": "a calculated one from the Open Quantum Materials Database"}, "values": {"has_imaginary_modes": false, "highest_frequency_cm-1": 288, "optical_frequencies_at_gamma_cm-1": [205, 205, 205, 233, 233, 233], "highest_longitudinal_frequency_at_gamma_cm-1": 288, "frequencies_at_zone_boundary_cm-1": {"X": [99, 111, 111, 193, 193, 230, 230, 243, 256], "L": [135, 135, 173, 174, 174, 207, 222, 222, 252]}, "dispersion_cm-1": {"(ζ, 0, 0)": {"ζ = 0": [0, 0, 0, 205, 205, 207, 233, 233, 288], "ζ = 1/4*": [40, 40, 81, 195, 206, 206, 232, 232, 287], "ζ = 1/2": [75, 75, 152, 164, 206, 206, 228, 228, 283], "ζ = 3/4*": [101, 101, 121, 199, 199, 210, 228, 228, 272], "ζ = 1": [99, 111, 111, 193, 193, 230, 230, 243, 256]}, "(ζ, ζ, 0)": {"ζ = 0": [0, 0, 0, 205, 205, 207, 233, 233, 288], "ζ = 1/4*": [56, 71, 104, 196, 197, 209, 230, 230, 282], "ζ = 1/2": [97, 134, 163, 169, 184, 215, 224, 228, 261], "ζ = 3/4*": [102, 129, 132, 181, 207, 217, 224, 243, 245], "ζ = 1": [99, 111, 111, 193, 193, 230, 230, 243, 256]}, "(ζ, ζ, ζ)": {"ζ = 0": [0, 0, 0, 205, 205, 207, 233, 233, 288], "ζ = 1/8*": [41, 41, 64, 203, 203, 205, 232, 232, 286], "ζ = 1/4": [81, 81, 121, 197, 197, 202, 228, 228, 278], "ζ = 3/8*": [116, 116, 161, 185, 185, 200, 224, 224, 263], "ζ = 1/2": [135, 135, 173, 174, 174, 207, 222, 222, 252]}}, "density_of_states": {"bin_width_cm-1": 20, "percent_of_modes": [0, 0, 1, 2, 4, 11, 8, 7, 6, 13, 15, 22, 6, 4, 1]}, "mean_frequency_cm-1": 185, "mean_frequency_by_element_cm-1": {"Zr": 184, "Co": 212, "Sb": 157}, "debye_temperature_of_the_mean_frequency_K": 354, "widest_gap_cm-1": 0, "zero_point_energy_meV_per_atom": 34.3, "vibrational_free_energy_meV_per_atom": {"50 K": 34, "100 K": 32, "200 K": 16, "298 K": -10, "600 K": -133, "1000 K": -356}, "vibrational_entropy_J_per_K_mol_atoms": {"50 K": 1.8, "100 K": 8.4, "200 K": 21.1, "298 K": 30.1, "600 K": 46.8, "1000 K": 59.4}, "isochoric_heat_capacity_J_per_K_mol_atoms": {"50 K": 4.9, "100 K": 14.4, "200 K": 21.4, "298 K": 23.2, "600 K": 24.5, "1000 K": 24.8}, "isochoric_specific_heat_at_298_K_J_per_g_K": 0.256, "mean_on_site_force_constant_N_per_m": {"Zr": 197, "Co": 164, "Sb": 196}, "rms_displacement_along_one_axis_at_298_K_Å": {"Zr": 0.062, "Co": 0.064, "Sb": 0.061}, "rms_displacement_along_one_axis_at_0_K_Å": {"Zr": 0.034, "Co": 0.038, "Sb": 0.032}}, "measured": ["Measured: Debye temperature 376 K (polycrystal, 96% dense, from elastic constants, from pulse-echo sound velocities).", "Measured: Debye temperature 392 K (polycrystal, from elastic constants, from speeds of sound)."], "ground_state": {"method": "r²SCAN", "program": "dft", "energy_above_hull_meV_per_atom": 0, "magnetic_order": "none"}, "notes_on_the_results": {"notes": ["The zone's boundary is listed only where a wave doubles the cell. The softest mode there has 58% of its kinetic energy on Sb and 42% on Zr, and moves the atoms mostly along the wavevector.", "The spectrum has no gap wider than 6 cm⁻¹."]}, "run_times": {"this_property": ["r²SCAN single point, 8 runs: from 6 s (3 atoms, 8×8×8 k-mesh) to 34 s (6 atoms, 256 k-points) on 4 vCPUs (AMD EPYC), summing to 3.0 min.", "r²SCAN single point, 16 runs (12 atoms, 128 k-points): 15 to 20 s each on 16 vCPUs (AMD EPYC), summing to 4.6 min.", "r²SCAN DFPT permittivity and Born charges with their ground state (3 atoms, 7×7×7 k-mesh, further k-points of its own for the field's response): 11 s on 4 vCPUs (AMD EPYC).", "phonopy, phonon spectrum and thermal properties from given force constants (3 atoms): 2 s on 4 vCPUs (AMD EPYC).", "phonopy, phonon density of states from given force constants (3 atoms): 2 s on 4 vCPUs (AMD EPYC).", "phonopy, phonon dispersion from given force constants (3 atoms): 2 s on 4 vCPUs (AMD EPYC).", "Together these used 87 vCPU-minutes."]}}